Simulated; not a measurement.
{"formula": "Tm2Mn2O7", "space_group": "Fd-3m", "property": "phonon spectrum", "method": {"name": "harmonic phonons by finite displacements in r²SCAN+U", "program": "Our DFT code for the forces and phonopy 4.13 for the interpolation, with our own scripts for the force constants and sums", "known_error": "In our tests of r²SCAN on magnetic insulators, mostly with a U, the highest optical frequency at Γ, without any longitudinal shift, was typically 1% from the measured one and at worst 35% (17 crystals), and the entropy, which lacks the spins' part, up to 22% too low (4)."}, "notes": ["The force constants are from frozen waves at 3 distinct wavevectors, on a superlattice that is at least 13 Å across.", "The LO–TO splitting is from Born charges and ε∞ found by perturbation theory in our DFT code with PBEsol+U, on the crystal as relaxed in PBEsol+U, with a U of 3.9 eV on Mn, so the longitudinal modes and the highest frequency are less sure than the rest.", "The sums over the modes are given whether or not the crystal survives to each temperature, and leave out anharmonicity, thermal expansion and the spins' part.", "The sums also lack the part of the 4f electrons that are held in the core.", "An instability between the calculated wavevectors could be missed, as could a weak one to a uniform strain.", "The Debye temperature is that of a Debye spectrum with the same mean frequency, and can lie far from the usual one, which rests on the sound waves.", "The dispersion's lines are in the reciprocal axes of the conventional cell, and run from Γ up to the wave that doubles the primitive cell. A point with * is interpolated, which is least sure for the lowest branches, and can make a real mode imaginary. At ζ = 0 the longitudinal modes have their shift for that direction.", "Our tests of these vibrations against measurement had no crystal with a partly filled 4f shell in the core.", "The remaining notes are on the crystal's structure and ground state.", "Tm is calculated as trivalent, with its 4f electrons held in the core, so their moment and levels are left out. Its PAW file is pslibrary's, regenerated with an added f projector that was set by agreement with VASP.", "Tm's empty 4f level may really lie below the conduction band, and narrow the gap.", "In our tests on oxides, the gap in r²SCAN with a U missed measured ones by 0.5 eV on average, and was about as often too wide as too narrow.", "r²SCAN+U can choose the wrong magnetic order, or give one to a crystal that really has none."], "structure": {"origin_choice": 2, "cell": {"a": 9.812}, "sites": [["Tm", "16c", 0, 0, 0], ["Mn", "16d", 0.5, 0.5, 0.5], ["O", "8a", 0.125, 0.125, 0.125], ["O", "48f", 0.4194, 0.125, 0.125]], "relaxed_in": "r²SCAN+U (U = 1.7 eV on Mn)", "starting_structure": "a calculated one from the Materials Project"}, "values": {"has_imaginary_modes": false, "highest_frequency_cm-1": 759, "optical_frequencies_at_gamma_cm-1": [53, 53, 53, 99, 99, 128, 128, 128, 151, 151, 151, 240, 240, 240, 266, 272, 272, 284, 284, 284, 298, 298, 298, 346, 346, 346, 355, 355, 355, 361, 361, 361, 374, 393, 393, 452, 452, 452, 469, 469, 469, 499, 501, 501, 501, 522, 527, 527, 572, 572, 572, 596, 596, 596, 616, 616, 616, 632, 632, 632, 727, 727, 727], "frequencies_at_zone_boundary_cm-1": {"L": [55, 68, 68, 81, 81, 99, 99, 124, 142, 142, 161, 161, 172, 211, 227, 227, 236, 237, 246, 246, 260, 260, 296, 310, 310, 316, 318, 337, 338, 338, 346, 370, 370, 381, 381, 391, 428, 428, 454, 454, 455, 455, 469, 471, 488, 504, 504, 509, 509, 524, 544, 544, 594, 595, 598, 616, 616, 616, 616, 632, 634, 634, 680, 737, 737, 753], "X": [65, 65, 83, 83, 91, 91, 121, 121, 124, 124, 171, 171, 212, 212, 218, 218, 240, 240, 260, 260, 263, 263, 266, 266, 300, 300, 320, 320, 355, 355, 373, 373, 378, 378, 402, 402, 429, 429, 436, 436, 462, 462, 469, 469, 484, 484, 510, 510, 515, 515, 539, 539, 609, 609, 610, 610, 612, 612, 618, 618, 635, 635, 715, 715, 751, 751]}, "dispersion_cm-1": {"(ζ, 0, 0)": {"ζ = 0": [0, 0, 0, 53, 53, 53, 99, 99, 128, 128, 148, 151, 151, 152, 240, 240, 240, 266, 272, 272, 284, 284, 284, 298, 298, 304, 346, 346, 346, 355, 355, 355, 361, 361, 362, 374, 393, 393, 452, 452, 469, 469, 469, 488, 499, 501, 501, 522, 527, 527, 542, 572, 572, 596, 596, 596, 617, 617, 617, 632, 632, 632, 670, 727, 727, 727], "ζ = 1/2*": [56, 56, 65, 65, 66, 95, 101, 109, 134, 134, 161, 161, 166, 187, 215, 215, 251, 254, 261, 261, 265, 275, 295, 295, 299, 302, 327, 343, 349, 353, 353, 369, 369, 369, 378, 378, 413, 417, 444, 444, 464, 469, 469, 479, 491, 505, 505, 508, 516, 520, 554, 554, 570, 601, 606, 606, 616, 616, 622, 625, 635, 635, 685, 729, 739, 739], "ζ = 1": [65, 65, 83, 83, 91, 91, 121, 121, 124, 124, 171, 171, 212, 212, 218, 218, 240, 240, 260, 260, 263, 263, 266, 266, 300, 300, 320, 320, 355, 355, 373, 373, 378, 378, 402, 402, 429, 429, 436, 436, 462, 462, 469, 469, 484, 484, 510, 510, 515, 515, 539, 539, 609, 609, 610, 610, 612, 612, 618, 618, 635, 635, 715, 715, 751, 751]}, "(ζ, ζ, 0)": {"ζ = 0": [0, 0, 0, 53, 53, 53, 99, 99, 128, 128, 148, 151, 151, 152, 240, 240, 240, 266, 272, 272, 284, 284, 284, 298, 298, 304, 346, 346, 346, 355, 355, 355, 361, 361, 362, 374, 393, 393, 452, 452, 469, 469, 469, 488, 499, 501, 501, 522, 527, 527, 542, 572, 572, 596, 596, 596, 617, 617, 617, 632, 632, 632, 670, 727, 727, 727], "ζ = 1/2*": [59, 68, 71, 74, 80, 93, 104, 119, 140, 141, 163, 171, 178, 206, 208, 215, 233, 242, 252, 259, 265, 269, 297, 303, 307, 309, 315, 328, 341, 352, 356, 369, 371, 382, 384, 391, 419, 429, 442, 447, 461, 470, 470, 472, 480, 502, 505, 509, 516, 517, 544, 546, 584, 598, 609, 611, 613, 617, 623, 628, 631, 636, 685, 731, 738, 754], "ζ = 1": [65, 65, 83, 83, 91, 91, 121, 121, 124, 124, 171, 171, 212, 212, 218, 218, 240, 240, 260, 260, 263, 263, 266, 266, 300, 300, 320, 320, 355, 355, 373, 373, 378, 378, 402, 402, 429, 429, 436, 436, 462, 462, 469, 469, 484, 484, 510, 510, 515, 515, 539, 539, 609, 609, 610, 610, 612, 612, 618, 618, 635, 635, 715, 715, 751, 751]}, "(ζ, ζ, ζ)": {"ζ = 0": [0, 0, 0, 53, 53, 53, 99, 99, 128, 128, 148, 151, 151, 152, 240, 240, 240, 266, 272, 272, 284, 284, 284, 298, 298, 304, 346, 346, 346, 355, 355, 355, 361, 361, 362, 374, 393, 393, 452, 452, 469, 469, 469, 488, 499, 501, 501, 522, 527, 527, 542, 572, 572, 596, 596, 596, 617, 617, 617, 632, 632, 632, 670, 727, 727, 727], "ζ = 1/4*": [52, 52, 54, 65, 65, 93, 101, 101, 137, 137, 152, 152, 155, 187, 223, 233, 233, 255, 264, 264, 267, 267, 302, 303, 307, 307, 329, 343, 343, 351, 357, 363, 363, 365, 365, 382, 411, 411, 455, 455, 463, 463, 469, 477, 495, 503, 503, 515, 515, 524, 559, 559, 561, 596, 606, 606, 614, 618, 618, 632, 633, 633, 675, 732, 732, 740], "ζ = 1/2": [55, 68, 68, 81, 81, 99, 99, 124, 142, 142, 161, 161, 172, 211, 227, 227, 236, 237, 246, 246, 260, 260, 296, 310, 310, 316, 318, 337, 338, 338, 346, 370, 370, 381, 381, 391, 428, 428, 454, 454, 455, 455, 469, 471, 488, 504, 504, 509, 509, 524, 544, 544, 594, 595, 598, 616, 616, 616, 616, 632, 634, 634, 680, 737, 737, 753]}}, "density_of_states": {"bin_width_cm-1": 40, "percent_of_modes": [0, 6, 6, 4, 4, 6, 8, 7, 6, 8, 4, 9, 8, 4, 2, 13, 0, 1, 4]}, "mean_frequency_cm-1": 382, "mean_frequency_by_element_cm-1": {"Tm": 127, "Mn": 339, "O": 467}, "debye_temperature_of_the_mean_frequency_K": 732, "widest_gap_cm-1": 34, "branch_groups": [{"branches": 50, "range_cm-1": [0, 527], "kinetic_energy_percent": {"O": 54, "Tm": 24, "Mn": 22}}, {"branches": 12, "range_cm-1": [537, 636], "kinetic_energy_percent": {"O": 93}}, {"branches": 4, "range_cm-1": [670, 759], "kinetic_energy_percent": {"O": 93}}], "zero_point_energy_meV_per_atom": 71.0, "vibrational_free_energy_meV_per_atom": {"50 K": 71, "100 K": 69, "200 K": 61, "298 K": 46, "600 K": -34, "1000 K": -197}, "vibrational_entropy_J_per_K_mol_atoms": {"50 K": 1.3, "100 K": 4.3, "200 K": 11.3, "298 K": 17.9, "600 K": 32.6, "1000 K": 44.7}, "isochoric_heat_capacity_J_per_K_mol_atoms": {"50 K": 2.6, "100 K": 6.6, "200 K": 14.1, "298 K": 18.5, "600 K": 22.9, "1000 K": 24.2}, "isochoric_specific_heat_at_298_K_J_per_g_K": 0.363, "mean_on_site_force_constant_N_per_m": {"Tm": 228, "Mn": 431, "O": 228}, "rms_displacement_along_one_axis_at_298_K_Å": {"Tm": 0.072, "Mn": 0.05, "O": 0.067}, "rms_displacement_along_one_axis_at_0_K_Å": {"Tm": 0.032, "Mn": 0.033, "O": 0.051}}, "measured": ["The measured highest Raman-active phonon that isn't an LO mode is 597 cm⁻¹, by Raman scattering, on a powder (Karoblis et al., Inorganic Chemistry, 2023).", "A measured frequency includes anharmonicity, which a harmonic one leaves out, and a mode that the measurement doesn't see can lie higher.", "Measured: highest zone-centre phonon 597 cm⁻¹ (powder, Raman)."], "ground_state": {"method": "r²SCAN+U", "program": "our DFT code", "energy_above_hull_meV_per_atom": 0, "magnetic_order_without_4f_moments": "ferromagnetic"}, "notes_on_the_results": {"notes": ["The optical frequencies at Γ are without the shift of the longitudinal modes, which takes none above the highest.", "The zone's boundary is listed only where a wave doubles the cell. The softest mode there has 100% of its kinetic energy on Tm, and moves the atoms mostly across the wavevector. Tm moves furthest.", "The forces are those of its calculated ferromagnetic order at 0 K."]}, "run_times": {"this_property": ["Our DFT code, r²SCAN+U single point (22 atoms, 128 k-points, spin-polarised): 28 s on 4 vCPUs (AMD EPYC).", "Our DFT code, r²SCAN+U single point, 19 runs (spin-polarised): from 30 s (22 atoms, 128 k-points) to 89 s (44 atoms, 64 k-points) on 16 vCPUs (AMD EPYC), summing to 20 min.", "Our DFT code, PBEsol+U single point, 2 runs (22 atoms, spin-polarised): 19 s (4×4×4 k-mesh) and 26 s (6×6×6 k-mesh) on 4 vCPUs (AMD EPYC).", "Our DFT code, PBEsol+U relaxation (22 atoms, 4×4×4 k-mesh, spin-polarised, 5 steps): 41 s on 4 vCPUs (AMD EPYC).", "Our DFT code, PBEsol+U single point with band energies (22 atoms, 6×6×6 k-mesh, bands at 20 k-points, spin-polarised): 14 s on 16 vCPUs (AMD EPYC).", "Our DFT code, PBEsol+U single point with band energies (22 atoms, 6×6×6 k-mesh, bands at 5 k-points, spin-polarised): 28 s on 4 vCPUs (AMD EPYC).", "Our DFT code, PBEsol+U DFPT permittivity and Born charges with their ground state (22 atoms, 5×5×5 k-mesh, 6×6×6 k-mesh for the field's response in a reduced basis, spin-polarised): 3.0 min on 16 vCPUs (AMD EPYC).", "phonopy, phonon spectrum and thermal properties from given force constants (22 atoms): 4 s on 4 vCPUs (AMD EPYC).", "phonopy, phonon density of states from given force constants (22 atoms): 2 s on 4 vCPUs (AMD EPYC).", "phonopy, phonon dispersion from given force constants (22 atoms): 2 s on 4 vCPUs (AMD EPYC).", "Together these used 6.4 vCPU-hours."]}}